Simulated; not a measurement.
{"formula": "In2Ta3Cl9", "space_group": "C2/m", "property": "point defect", "of": {"defect": "Cl vacancy", "site": ["Cl", "4i", 0.2698, 0, 0.3022]}, "method": {"name": "DD-RSH-CAM supercell at one k-point, with the atoms held where r²SCAN+rVV10 left them after a search in PBEsol, and corrected for its size", "program": "VASP 6.6.1, with our DFT code for the band gap and the permittivities, and pydefect 0.10.1 for the correction", "known_error": "Seven anion vacancies' levels were 0.2 eV from measured ones on average."}, "notes": ["Only the nearest neighbours are listed, so longer bonds may be left out.", "The remaining notes are on the crystal's structure and ground state.", "The gap of a halide in r²SCAN+rVV10 is typically 25 to 35% too narrow, by our tests.", "With spin–orbit coupling a gap in r²SCAN+rVV10 is usually too narrow, so it needn't be nearer the real one than the gap without."], "caution": "Some of these results are doubtful; see the notes after them.", "structure": {"cell": {"a": 11.067, "b": 14.834, "c": 9.483, "beta": 117.2}, "sites": [["In", "8j", 0.1007, 0.1477, 0.34], ["Ta", "4i", 0.3992, 0, 0.1345], ["Ta", "8j", 0.1274, 0.4035, 0.1417], ["Cl", "4g", 0, 0.2686, 0], ["Cl", "4i", 0.1908, 0, 0.6609], ["Cl", "4i", 0.2698, 0, 0.3022], ["Cl", "8j", 0.033, 0.3838, 0.3294], ["Cl", "8j", 0.2096, 0.2218, 0.6745], ["Cl", "8j", 0.2288, 0.1163, 0.9908]], "relaxed_in": "r²SCAN+rVV10", "starting_structure": "a calculated one from the Materials Project"}, "values": {"host_band_gap_eV": 2.17, "stable_charges": null, "transition_levels": [{"charges": "+1/-1", "above_valence_band_eV": null, "below_conduction_band_eV": null}]}, "ground_state": {"method": "r²SCAN+rVV10", "program": "our DFT code", "energy_above_hull_meV_per_atom": 0, "magnetic_order": "none"}, "notes_on_the_results": {"notes": ["Charges from +3 to −1 were calculated, in a supercell of 56 atoms whose images lie 11.1 Å apart. There, at one mean-value k-point, away from Γ, VASP relaxed 17 defect structures with PBEsol, and then, with r²SCAN+rVV10, the best at each charge that the defect held. A relaxation stops, often at its first step in the second functional, once it is predicted to gain under 4 meV more in the first or 8 meV in the second, and that gain is counted. One that runs out of steps may have up to 50 meV left. The size correction (after Kumagai and Oba) uses a static permittivity of 9.7 to 12.4 by axis. Of three sites it is on the one that is lowest at a charge of +1, by 0.00 and 1.47 eV in PBEsol. Its other charges were started only there, and on another site its levels may differ. Of the six sites that Cl has, only three were calculated.", "VASP then ran DD-RSH-CAM on two of the defect's structures and on the perfect cell, with the atoms held. Those are the states that were stable in r²SCAN or might become so, and the hybrid hasn't tested any other charge. The valence-band top is the perfect cell's highest level, moved by r²SCAN's step from its k-point to the true top, and the gap of 2.2 eV is DD-RSH-CAM's by our DFT code. These values leave out spin–orbit coupling, which narrows the ground state's gap by 0.12 eV. DD-RSH-CAM's share of exact exchange falls from 100% at short range to 20% at long range, which is the inverse of the crystal's electronic permittivity, and is half way between at 0.4 Å. Where a band edge is made of d levels whose shell isn't full, DD-RSH-CAM's gap can be far too wide: by 1 to 3 eV in the monoxides from MnO to NiO (Liu et al., 2020, J. Phys.: Condens. Matter 32, 015502). In our tests it is 0.7 eV too wide in TiO₂, whose shell is empty, and in LiCoO₂, whose cobalt has no moment, it is 6.5 eV where HSE06 gives 4.2.", "The study in r²SCAN has these doubts. At a charge of −1, but for the move of the conduction-band bottom to HSE06's, electrons are bound hardly more deeply than in the perfect crystal, if at all, and may lie on the host. So that charge isn't counted. A separate search, for the crystal's doping limits, found this defect lower, with a formation energy at the valence-band top of 2.60 eV at a charge of −1, though perhaps on another site. So a stable charge or a level may be missing or wrong here. Whether a charge more negative than 0 is stable isn't known, since that turns on an energy that this method can't give. The hybrid ran only on its structures, so a level beside a charge of −1 isn't settled here either.", "As the Fermi level rises through the gap, the defect's charge seems to go from +1 to −1. (+1/−1) isn't settled: at a charge of 0, the search for a trapped electron found only one that has at most a quarter of its orbital on any one atom, and whose depth this method can't give. Such a carrier can still be a small polaron that one atom shares with its neighbours. By r²SCAN or r²SCAN+rVV10, with the self-interaction taken out, most that we examined had over two thirds of their orbital on seven atoms. Whatever that state's energy, the charges +1 and −1 cross 1.53 eV above the valence-band top and 0.64 eV below the conduction-band bottom, so the donor level is at least that deep. The charge of −1 may not be stable at all, since the state at a charge of 0 may lie lower.", "Counting from the valence-band top, the study from r²SCAN+rVV10's energies, in HSE06's gap of 1.7 eV, has (+1/−1) unsettled at 1.10 eV. Not all of that study's levels are settled.", "At a charge of +1, its nearest Ta (at first 2.58 Å away) moves about 0.1 Å outwards, and its 2 nearest In (at first 3.01 Å away) move about 0.3 Å outwards. At a charge of −1, one In atom nearby moves 1.4 Å towards the site, and then has 3 Cl at 2.93 to 3.43 Å and 1 In at 2.99 Å, while one other In atom moves 1.4 Å towards the site."]}, "run_times": {"this_property": ["Our DFT code, r²SCAN DFPT permittivity and Born charges with their ground state (28 atoms, 36 k-points, further k-points of its own for the field's response): 64 s on 16 vCPUs (Intel Xeon).", "Our DFT code, RPA@r²SCAN dielectric matrix at one q-point with its ground state (28 atoms, 1 k-point, 2,888 empty bands, 100 eV screening cutoff): 3.0 min on 16 vCPUs (Intel Xeon).", "Our DFT code, DD-RSH-CAM single point (28 atoms, 3×3×3 k-mesh): 5.2 min on 32 vCPUs (Intel Xeon).", "Our DFT code, DD-RSH-CAM's screened stand-in single point with band energies (28 atoms, 3×3×3 k-mesh, bands at 3 k-points): 6.1 min on 32 vCPUs (Intel Xeon).", "Our DFT code, r²SCAN single point (28 atoms, 16 k-points): 22 s on 4 vCPUs (AMD EPYC).", "Our DFT code, r²SCAN single point (28 atoms, 60 k-points): 17 s on 16 vCPUs (AMD EPYC).", "Our DFT code, r²SCAN single point with band energies, 2 runs (28 atoms, 16 k-points): 15 s (bands at 15 k-points) and 21 s (bands at 45 k-points) on 16 vCPUs (AMD EPYC).", "Our DFT code, HSE06 single point with band energies (28 atoms, 3×3×3 k-mesh, bands at 3 k-points): 4.2 min on 32 vCPUs (AMD EPYC).", "Our DFT code, r²SCAN single point with band energies (28 atoms, 36 k-points, bands at 4 k-points): 8 s on 16 vCPUs (AMD EPYC).", "Our DFT code, r²SCAN DFPT Γ-point phonons, permittivity and Born charges with their ground state (28 atoms, 36 k-points, further k-points of its own for the field's response): 3.1 min on 16 vCPUs (AMD EPYC).", "pydefect, finite-size charge corrections, 32 runs: 2 to 4 s each on 4 vCPUs (AMD EPYC), summing to 89 s.", "Its runs, timed or not, include those on the perfect crystal, and the semilocal search for the defect's structures."]}}